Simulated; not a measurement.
{"formula": "Cs3Pb2MgBr9", "space_group": "P-3m1", "property": "band gap", "method": {"name": "HSE06, without phonons or spin–orbit coupling, but for the values that name the coupling", "program": "dft", "known_error": "In our tests on ten halides of Tl or Pb, HSE06 without spin–orbit coupling missed the measured gap by 0.3 eV on average, either way."}, "notes": ["HSE06's band edges were sought on its k-mesh, at points where the ground state's bands lie at or near their edges, and where its own levels pointed to a narrower gap. So a place that symmetry doesn't fix is usually taken from those bands, and is only rough.", "The change that spin–orbit coupling makes to the gap is from HSE06 made self-consistent with it.", "In our tests on five halides of Tl or Pb, HSE06's gap with the coupling was 0.4 to 1.0 eV narrower than the measured one.", "Coordinates of k are in the reciprocal axes of the conventional cell."], "values": {"band_gap_eV": 3.47, "gap_type": "indirect", "valence_top_at": "near k = (0.12, 0.15, 0.01)", "conduction_bottom_at": "Γ", "least_direct_gap_eV": 3.58, "least_direct_gap_at": "Γ", "band_gap_with_spin_orbit_eV": 2.7, "least_direct_gap_with_spin_orbit_eV": 2.93}, "structure": {"cell": {"a": 8.055, "c": 9.853}, "sites": [["Cs", "1a", 0, 0, 0], ["Cs", "2d", "1/3", "2/3", 0.3359], ["Pb", "2d", "1/3", "2/3", 0.8191], ["Mg", "1b", 0, 0, 0.5], ["Br", "3e", 0.5, 0, 0], ["Br", "6i", 0.1553, 0.8447, 0.6555]], "relaxed_in": "r²SCAN+rVV10", "starting_structure": "a calculated one from the Alexandria database"}, "ground_state": {"method": "r²SCAN+rVV10", "program": "dft", "energy_above_hull_meV_per_atom": 31, "band_gap_eV": 3.15, "band_gap_with_spin_orbit_eV": 2.37, "magnetic_order": "none"}, "notes_on_the_results": {"notes": ["At their nearest, the two edges' k-points lie 0.22 Å⁻¹ apart."]}, "run_times": {"this_property": ["HSE06 single point with band energies, 2 runs (15 atoms, bands at 3 k-points): 10 s (9 k-points) and 27 s (18 k-points) on 16 vCPUs.", "HSE06+SOC single point with band energies (15 atoms, 9 k-points, bands at 3 k-points): 2.8 min on 32 vCPUs (Intel Xeon).", "Together these used 99 vCPU-minutes."]}}